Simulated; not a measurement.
{"formula": "CdIBr", "space_group": "P3m1", "property": "Bader charges", "method": {"name": "r²SCAN+rVV10, with Bader's analysis of the density", "program": "our DFT code", "known_error": "In our tests on over 100 crystals, our DFT code's and VASP's mean charges of an element differed by 0.01 e in the median, and by about 0.3 e at most, in perchlorates, where our DFT code's match a calculation with all the electrons."}, "notes": ["A Bader charge is not an oxidation state: in a salt it's usually smaller, and in an alloy it also counts how the atoms share the space.", "Our own script averages the atoms' charges, and gives any maximum of the density on a bond between two like atoms of a non-metal or metalloid to those atoms.", "The values leave out spin–orbit coupling.", "The remaining notes are on the crystal's structure and ground state.", "The gap of a halide in r²SCAN+rVV10 is typically 25 to 35% too narrow, by our tests.", "With spin–orbit coupling a gap in r²SCAN+rVV10 is usually too narrow, so it needn't be nearer the real one than the gap without."], "values": {"mean_charges_e": {"Cd": 0.99, "I": -0.43, "Br": -0.56}, "mean_basin_volumes_Å3": {"Cd": 17.9, "I": 42.6, "Br": 36.2}}, "structure": {"cell": {"a": 4.128, "c": 6.564}, "sites": [["Cd", "1a", 0, 0, 0], ["I", "1b", "1/3", "2/3", 0.2672], ["Br", "1c", "2/3", "1/3", 0.7687]], "relaxed_in": "r²SCAN+rVV10", "starting_structure": "a calculated one from the Alexandria database"}, "ground_state": {"method": "r²SCAN+rVV10", "program": "our DFT code", "energy_above_hull_meV_per_atom": 16, "magnetic_order": "none"}, "notes_on_the_results": {"notes": ["The remaining notes are on the crystal's structure and ground state.", "Another structure of this formula, one from Alexandria in space group P2_1/m, lies 8 meV per atom below the crystal."]}, "run_times": {"this_property": ["Our DFT code, r²SCAN+rVV10 single point with Bader charges (3 atoms, 450 k-points): 16 s on 4 vCPUs (Intel Xeon)."]}}